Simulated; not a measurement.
{"film": "amorphous InGaZnO₄ of low density (5.24 g/cm³)", "defect": "an oxygen vacancy", "method": "Plane-wave PAW DFT in VASP 6.6.1, with the potentials In_d, Ga_d_GW, Zn, O and H, at 450 eV, in a periodic amorphous cell of about 72 metal atoms, made self-consistent at the one k-point (¼, ¼, ¼). Each run begins with a rough one in PBEsol, which in a charged cell gives a BRMIX warning, as it starts from neutral atoms. Every run is a single point at a structure that r²SCAN relaxed in our DFT code, in a cell that a learned potential had quenched. A defect's structure is a minimum from a search about one site. It needn't be the lowest there, nor its charge the stable one. The cell has one defect for about 100 O, and a uniform background cancels any charge. Its O are matched to the perfect film's by the least movement, which also names any vacant site, and a distance from the defect is from the nearest of that site and its H. r²SCAN and LAK are meta-GGAs, and HSE06 is a screened hybrid. A quadrupole coupling, as NMR sees it, is C_Q = eQV_zz/h, where V_zz is the largest principal value in size of the electric field gradient at the nucleus, with the atoms at rest and no spin. η is that tensor's asymmetry, from 0 to 1, and near 1 the sign of C_Q means little. Q is 2.85783 for ²H, −25.58 for ¹⁷O, 772 for ¹¹⁵In, 107 for ⁷¹Ga and 122 for ⁶⁷Zn, in mb (Pyykkö, Mol. Phys. 116, 1328, 2018), the last good to 8%. The cores are frozen, so their polarisation is left out. The atoms described are any H, any hydroxyl's O, the nearest metal to any H on metal and, where electrons are trapped, the nearby metal or pair of metals whose spheres gain most s electrons in r²SCAN. Beside an H, those must also match the metals that hold the electrons in our DFT code. If that leaves no O or no metal, the most changed one is added, which is that within 4 Å whose 1s level the defect moves most, up or down. In, Ga and Zn count as bonded to O within 2.65, 2.35 and 2.5 Å, and to H within 2.45, 2.2 and 2.25, and H to O within 1.3.", "film's_making": "The film is modelled by 8 cubic, periodic and stoichiometric cells of 168 atoms, with no surface and no hydrogen of their own. A learned potential cooled each from a melt, at 10 K/ps from 1,900 to 700 K, in a swollen box that it then released, which left it less dense, with wider voids. r²SCAN relaxed the cells to zero pressure, though a cube keeps a shear stress of about 1 GPa, and aged them: it put a vacancy (neutral, and +2) or a proton at each O, or a hydride beside each metal atom, relaxed, undid that and relaxed again, and kept any form that was over 0.04 eV lower with no O–O or metal–metal bond. A wider search can still find lower ones. A sputtered or ALD film isn't made so, and its structure may differ.", "known_errors": "Against PySCF's r²SCAN with all electrons in 11 small molecules, the gradients at In, Ga and Zn were on average 10 to 12% too small with the usual potentials, and 2 to 4% with semicore ones, which free the next s and p shells. With either they were about 4% too small at O, and 3% too large at H. In four cells of amorphous InGaZnO₄, semicore potentials raised In's by 10%, Ga's by 9% and Zn's by 4%. No value here is corrected for that. In five defects' cells with the usual potentials, a cutoff of 600 eV or four k-points moved an element's in r²SCAN by under 1% on average. No larger cell was tried, and no second code has repeated a film.", "lab_check": "Against seven measured couplings of Zn, Ga and O in crystalline oxides and hydroxides, r²SCAN's median miss was 20%, which misses our bar of 15%, LAK's 20% and HSE06's 18%. r²SCAN's were 20 to 26% too small at three Ga, 43% at the one Zn, and up to 17% too large at three O. With semicore potentials, which we tried afterwards, its median miss was 18%. We found none at In or H, or in a film.", "series": "Quadrupole couplings: oxygen vacancies in amorphous InGaZnO₄ of low density (5.24 g/cm³)", "cell": {"name": "cell 2, site 101", "atoms_with_no_defect": "In24 Ga24 Zn24 O96", "side_Å": 13.11, "film's_density_g/cm³": 5.24}, "charge": "0", "metals_about_the_vacant_site_in_the_perfect_film": "InGa2Zn", "atoms_within_4_Å_of_the_defect_or_described_below,_by_their_numbers_in_this_cell,_xyz_in_Å": "the vacant site: 0.00 0.00 0.00; Zn 56: -0.25 -1.41 -0.86; Ga 25: -1.07 -0.33 1.46; Ga 32: -0.66 1.08 -1.37; O 133: 0.65 0.32 1.88; In 13: 2.01 1.23 0.69; O 113: 1.12 -2.49 -0.05; O 96: -1.42 -2.14 1.11; O 90: -2.67 0.45 0.84; O 109: -1.70 2.47 -0.57; O 89: 1.00 2.94 0.27; O 157: 0.67 2.00 -2.43; O 120: -2.19 0.69 -2.48; O 100: -1.37 -2.39 -2.11; O 163: 3.26 0.94 -0.92; O 159: -1.49 -0.07 3.27; Zn 62: 2.31 0.90 -2.73; Zn 51: -0.20 1.37 3.47; In 6: 0.15 -3.52 1.58; O 102: -1.15 2.81 2.58", "nuclei": [{"nucleus": "¹⁷O of atom 133", "is": "the most changed O within 4 Å", "neighbours_(and_how_many_O_each_metal_has)": "Ga at 1.89 Å (4 O), In at 2.03 Å (4 O), Zn at 2.09 Å (4 O)", "from_the_defect_Å": 2.01, "in_the_perfect_film": "Ga at 1.96 Å (5 O), Zn at 2.00 Å (4 O), In at 2.03 Å (5 O)", "moved_from_there_Å": 1.1, "in_the_perfect_film_in_r²SCAN": {"C_Q_MHz": -3.78, "η": 0.47}, "C_Q_MHz": {"r²SCAN": 5.1, "LAK": 4.77, "HSE06": 5.27}, "η": {"r²SCAN": 0.93, "LAK": 0.96, "HSE06": 0.95}}, {"nucleus": "⁷¹Ga of atom 32", "is": "a metal with a share of the trapped electrons", "neighbours": "O at 1.91, 1.93 and 1.94 Å; nearest metal Zn at 2.57 Å", "from_the_defect_Å": 1.86, "in_the_perfect_film": "O at 1.86, 1.91, 1.91, 1.92 and 2.25 Å; nearest metal In at 3.08 Å", "moved_from_there_Å": 0.48, "s_electrons_gained_in_r²SCAN": 0.12, "in_the_perfect_film_in_r²SCAN": {"C_Q_MHz": -10.8, "η": 0.35}, "C_Q_MHz": {"r²SCAN": -16.9, "LAK": -18.2, "HSE06": -17.8}, "η": {"r²SCAN": 0.71, "LAK": 0.66, "HSE06": 0.69}}, {"nucleus": "⁶⁷Zn of atom 56", "is": "a metal with a share of the trapped electrons", "neighbours": "O at 1.92, 1.95 and 2.41 Å; nearest metal Ga at 2.57 Å", "from_the_defect_Å": 1.67, "in_the_perfect_film": "O at 1.88, 1.90, 2.04 and 2.21 Å; nearest metal Ga at 2.72 Å", "moved_from_there_Å": 0.47, "s_electrons_gained_in_r²SCAN": 0.06, "in_the_perfect_film_in_r²SCAN": {"C_Q_MHz": 31.1, "η": 0.98}, "C_Q_MHz": {"r²SCAN": 37.2, "LAK": 38.2, "HSE06": 38.4}, "η": {"r²SCAN": 0.24, "LAK": 0.22, "HSE06": 0.22}}], "other_atoms_within_4_Å": {"columns": "the atom (and its neighbours), its distance from the defect in Å, C_Q in MHz in the perfect film in r²SCAN, the same here in r²SCAN, LAK and HSE06, and η here in r²SCAN", "rows": ["Ga 25 (4 O) 1.84 15.7 -11.8 -12.0 -12.5 0.84", "In 13 (4 O, was 5 O) 2.46 -319 286 285 304 0.79", "O 113 (In2Zn) 2.73 4.07 4.42 3.99 4.65 0.57", "O 96 (InGaZn2) 2.80 3.26 -4.24 -4.09 -4.33 0.90", "O 90 (In2GaZn) 2.83 4.22 3.81 3.62 3.92 0.36", "O 109 (In2Ga, was In3Ga) 3.05 3.34 4.39 4.07 4.60 0.91", "O 89 (InZn2, was InGaZn2) 3.12 1.70 4.94 4.62 5.13 0.18", "O 157 (GaZn3, was GaZn2) 3.22 -3.35 1.51 -1.42 1.61 0.96", "O 120 (InGa2Zn, was InGaZn) 3.38 3.71 -1.70 -1.58 -1.76 0.36", "O 100 (GaZn2) 3.47 4.11 3.89 3.63 4.04 0.56", "O 163 (In2Zn2) 3.52 -3.54 -3.36 -3.20 -3.53 0.86", "O 159 (Ga2Zn) 3.59 5.35 3.60 3.38 3.75 0.61", "Zn 62 (4 O) 3.68 -25.9 -25.1 -25.4 -26.3 0.21", "Zn 51 (4 O) 3.74 25.6 22.8 23.2 23.3 0.47", "In 6 (6 O) 3.86 231 297 293 313 0.79", "O 102 (In2Zn2) 3.98 2.24 2.61 2.41 2.75 0.83"]}, "run_times": ["r²SCAN ground state, with core levels and field gradients, in VASP, 2 runs (167 to 168 atoms): 912 to 1,088 s each on 16 vCPUs (AMD EPYC, Intel Xeon).", "LAK ground state, with core levels and field gradients, in VASP (167 atoms): 773 s on 16 vCPUs (AMD EPYC).", "HSE06 ground state, with core levels and field gradients, in VASP (167 atoms): 2,891 s on 16 vCPUs (Intel Xeon)."]}